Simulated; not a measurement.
{"subject": "A step of wet etching: the Si–Ge bond of Si(GeH₃)₂(OH)–GeH₃, attacked in water by H₂SO₅, as an oxidant, with 3 further water molecules", "context": "The cluster is a free molecule that stands for one site of SiGe, with no lattice to hold it. The etchant is met in sulfuric acid with H₂O₂. Clusters and etchants are crossed systematically, so this needn't be a workable etch, and one step's rate isn't a film's etch rate.", "cluster_smiles": "O[Si:1]([GeH3])([GeH3])[GeH3:2]", "etchant_smiles": "[OH:3][O:4]S(O)(=O)=O", "numbered_atoms": "1 is the centre, 2 leaves it, and 3 or an atom like it attacks, and parts from 4. Protons on N, O, S and halogens are free to move, so the names are of the starting forms.", "total_charge": 0, "method": {"search": "A learned potential (OrbMol-v2), with a correction for the solvent that we fitted to DFT, searched at random for the complexes, intermediates and saddles, with protons passing directly or by way of the other molecules. It kept only paths on which the named etchant breaks the named bond, though a water may bind the centre too, and which leave the cluster's other bonds whole. So an attack by another of the molecules, on another bond or on a capping group may be faster. Most of that search ran on a quicker network that we taught to copy the potential, which then refined the lowest. All structures are closed shells, so no path by way of radicals, or of the solid's own electrons and holes, was searched.", "structures_and_vibrations": "B3LYP-D4 in PySCF, in a C-PCM continuum of water with SMD's radii (but at least 2 Å for metals), then converged the lowest candidates, followed each saddle downhill to both its ends by relaxations in short steps, and gave the vibrations, by differences of its forces. Its basis is def2-SVP on H to F, and def2-TZVP on heavier atoms without the main groups' f functions, with diffuse functions on N, chalcogens and halogens. Every structure, vibration and energy here is from DFT or beyond. ", "energies": "Final energies are single points by PySCF, in the def2-TZVPD basis with density fitting, in SMD's continuum of water at 25 °C, with SMD18's radii for Br and I and at least 2 Å for each metal. Elements past Kr have def2's scalar-relativistic core potentials, and there is no other relativity, no spin–orbit coupling and no counterpoise correction. The second continuum is C-PCM, with 1.2 times the van der Waals radii (1.32 Å for H, and at least 2.4 Å for metals) and no surface tensions. The values in a vacuum are on the same structures. There most ions with two or more negative charges don't bind their last electrons, which only the basis holds in. CCSD(T) is a composite estimate of its basis limit in a vacuum, with ωB97M-V's solvation energy added: Hartree–Fock in quadruple zeta, MP2's correlation extrapolated from triple and quadruple zeta (both by PySCF), and Psi4's DLPNO-CCSD(T) less its local MP2 in triple zeta, with its normal cut-offs, but for a tight one on pairs and looser ones on triples. The bases are jun-cc-pV(n+d)Z for H, B to F and Al to Cl, cc-pwCVnZ for the d block, and aug-cc-pwCVnZ less its highest diffuse shell for the heavier p block, with core potentials from Cu on. The d block's outer cores and the heavier p block's d shells are correlated, and other cores are frozen. On 14 small reactions of ours, the local approximation was 0.014 eV (0.6% of their mean size) from canonical CCSD(T) on average, and at most 0.04 eV (3%), and bound every complex a little too weakly.", "charges_and_bond_orders": "Charges, Wiberg's bond orders (both in intrinsic atomic orbitals) and frontier levels are ωB97M-V's in SMD. Atoms are numbered by their lines in that point's own structure, and angles are in degrees.", "free_energies": "A free energy adds to each method's energy the zero-point and thermal terms of a rigid rotor and harmonic oscillator, with Grimme's free-rotor entropy for soft modes, at 1 mol/L. Each state is the lowest arrangement that was found for it, with no symmetry number or entropy of conformers, so values are for one bond. Changes of conformer and of hydrogen bonds, the moves of protons away from an intermediate's centre or within the reactants' and products' complexes, and a metal's uptake of water are all taken to be fast.", "barriers_and_rates": "The barrier is the largest rise in free energy along the path, from the separate reactants, their complex, or any intermediate that is reached before that rise's top. B3LYP-D4, with estimated thermal terms, judges which minima off the path are so reached. But where such a minimum seemed deep enough to raise the barrier, and its way in lay within about 30 kJ/mol of that top, ωB97M-V at 25 °C settles it for all methods. Every method's barrier is along the path that is lowest by ωB97M-V, which needn't be its own lowest. Rates are Eyring's, with no tunnelling or recrossing. The continuum is that of pure water at 25 °C at every temperature, which is a rough stand-in for a hot or concentrated bath, and its own entropy is counted in the energy. Bringing molecules together costs a gas's entropy here, so a barrier from the separate reactants probably grows too fast with temperature, by roughly 15 kJ/mol in 100 K, and these rates give no reliable activation energy."}, "known_errors": "These calculations missed their check against measurements, in every method. On 31 measured rates of molecules in water, ωB97M-V's barriers are 13 kJ/mol (17%) off on average, which is over a hundredfold in rate. It orders 49 of 53 clearly different pairs of molecules' rates rightly, but its differences are about as far off as the measured ones are large. Against 19 etch rates of Si, Ge and their compounds, each taken as one site's barrier, it's 27 kJ/mol (30%) off, and orders only 16 of 21 clear pairs rightly, so it doesn't predict selectivities. Its 22 activation energies are 30 kJ/mol (51%) too low on average. No molecule tested an oxidation, fluoride's attack on Si, or any bond of Si or Ge but Si–O, and nothing tested HfO₂, ZrO₂, a low-k film or any III–V compound but AlN. For bonds of Ge, ωB97M-V rightly makes SiGe slower than Si in TMAH, but with a barrier 40 kJ/mol (46%) too high. That of Ge in H₂O₂ is 57 (83%) too high, which wrongly makes it slower than Si there, though it really etches far faster. In our oxidations by peroxides, ωB97M-V is on average 14 kJ/mol (about 12% of the barrier) above CCSD(T) at 100 highest saddles whose O–O is over 1.7 Å, by up to 49, but on average level with it at 292 shorter ones. So a barrier with a long O–O is probably too high, and its choice between two mechanisms with unlike O–O lengths is unreliable. The products' complex is the lowest oxidised form that was found, which may lie further steps beyond the last saddle. In our own tests, three new searches in place of the one, with an earlier and less thorough way of following them up, moved 102 barriers by 4 kJ/mol (6%) on average, 13 of them by over 10, and by at most 26. Converging and vibrating the structures again in a triple-zeta basis on every atom moved 21 smaller cases' barriers by 1.2 kJ/mol (1.4%) on average, and by at most 4. The forces leave out the grid's response. Adding it, on a finer grid, moved 34 structures' free energies by 0.3 kJ/mol on average (0.4% of a typical barrier), and by at most 3.", "separate_reactants": {"about": "The zero of every level is the cluster alone at 1 mol/L, and the etchant together with its waters at 1 mol/L, each in the continuum. That leaves out the coming together of HSO₅⁻ and H₃O⁺ from a dilute bath, whose free energy is +20 kJ/mol by ωB97M-V at 1 mol/L, from three waters round each.", "cluster": {"centre": "Si2", "centre's_charge": 0.64, "centre's_neighbours": [{"atoms": "Si2–Ge5", "group": "GeH₃, which leaves", "length_ang": 2.399, "bond_order": 0.94, "charge": 0.19}, {"atoms": "Si2–O1", "group": "OH", "length_ang": 1.68, "bond_order": 0.74, "charge": -0.9, "hydrogen_bonds_accepted": 0, "angle_from_the_leaving_atom": 111}, {"atoms": "Si2–Ge3", "group": "GeH₃", "length_ang": 2.399, "bond_order": 0.94, "charge": 0.19, "angle_from_the_leaving_atom": 109}, {"atoms": "Si2–Ge4", "group": "GeH₃", "length_ang": 2.391, "bond_order": 0.97, "charge": 0.22, "angle_from_the_leaving_atom": 110}], "highest_filled_eV": -9.041, "lowest_empty_eV": 0.87}, "etchant_with_its_waters": {"molecules": "HSO₅⁻ + H₃O⁺ + 2 H₂O", "highest_filled_eV": -10.793}}, "mechanism": "oxidation in several steps", "lowest_path_found": [{"point": "the reactants' complex", "molecules": "HSO₅⁻ + Ge₃SiH₁₀O + H₃O⁺ + 2 H₂O", "free_energy_at_25_C_kJ_per_mol": {"ωB97M-V": 16.8, "PBE0-D3(BJ)": 12.3, "r²SCAN-D4": 14.0, "LC-ωPBE-D3(BJ)": 14.6, "ωB97M-V in C-PCM": 18.7}, "energy_without_thermal_terms_by_ωB97M-V_kJ_per_mol": -44.4, "centre": "Si2", "centre's_charge": 0.61, "centre's_neighbours": [{"atoms": "Si2–Ge5", "group": "GeH₃, which leaves", "length_ang": 2.398, "bond_order": 0.95, "charge": 0.2}, {"atoms": "Si2–O1", "group": "OH", "length_ang": 1.689, "bond_order": 0.72, "charge": -0.86, "hydrogen_bonds_accepted": 1, "angle_from_the_leaving_atom": 111}, {"atoms": "Si2–Ge3", "group": "GeH₃", "length_ang": 2.396, "bond_order": 0.96, "charge": 0.21, "angle_from_the_leaving_atom": 111}, {"atoms": "Si2–Ge4", "group": "GeH₃", "length_ang": 2.395, "bond_order": 0.96, "charge": 0.22, "angle_from_the_leaving_atom": 109}]}, {"point": "saddle 1", "what": "Between the two ends of its descents, Si2–O6 forms, H29 moves from O6 to O13 and H32 moves from O12 to O1.", "unstable_mode_per_cm": "295i", "that_mode_mostly_changes": ["O6–H29", "O13–H29"], "free_energy_at_25_C_kJ_per_mol": {"ωB97M-V": 63.2, "PBE0-D3(BJ)": 67.9, "r²SCAN-D4": 64.9, "LC-ωPBE-D3(BJ)": 61.8, "ωB97M-V in C-PCM": 76.1}, "energy_without_thermal_terms_by_ωB97M-V_kJ_per_mol": 18.4, "note": "By ωB97M-V, with the thermal terms, it lies under a neighbouring minimum, and so is no barrier from that side.", "centre": "Si2", "centre's_charge": 0.52, "centre's_neighbours": [{"atoms": "Si2–Ge5", "group": "GeH₃, which leaves", "length_ang": 2.397, "bond_order": 0.97, "charge": 0.25}, {"atoms": "Si2–O1", "group": "OH₂", "length_ang": 2.079, "bond_order": 0.32, "charge": -0.72, "hydrogen_bonds_accepted": 0, "angle_from_the_leaving_atom": 89}, {"atoms": "Si2–Ge3", "group": "GeH₃", "length_ang": 2.399, "bond_order": 0.96, "charge": 0.23, "angle_from_the_leaving_atom": 120}, {"atoms": "Si2–Ge4", "group": "GeH₃", "length_ang": 2.405, "bond_order": 0.95, "charge": 0.24, "angle_from_the_leaving_atom": 118}, {"atoms": "Si2–O6", "group": "O(O)", "length_ang": 1.933, "bond_order": 0.4, "charge": -0.44, "hydrogen_bonds_accepted": 1, "angle_from_the_leaving_atom": 94}], "other_changing_bonds": [{"atoms": "O6–H29", "length_ang": 1.268, "bond_order": 0.36}, {"atoms": "O13–H29", "length_ang": 1.156, "bond_order": 0.47}], "other_imaginary_modes_counted_as_real_per_cm": ["4i"]}, {"point": "intermediate 1", "what": "an adduct", "molecules": "Ge₃SiH₁₁SO₆⁻ + H₃O⁺ + 2 H₂O", "free_energy_at_25_C_kJ_per_mol": {"ωB97M-V": 74.4, "PBE0-D3(BJ)": 81.1, "r²SCAN-D4": 78.5, "LC-ωPBE-D3(BJ)": 76.7, "ωB97M-V in C-PCM": 84.9}, "energy_without_thermal_terms_by_ωB97M-V_kJ_per_mol": 18.5, "centre": "Si2", "centre's_charge": 0.53, "centre's_neighbours": [{"atoms": "Si2–Ge5", "group": "GeH₃, which leaves", "length_ang": 2.397, "bond_order": 0.96, "charge": 0.24}, {"atoms": "Si2–O1", "group": "OH₂", "length_ang": 2.313, "bond_order": 0.21, "charge": -0.75, "hydrogen_bonds_accepted": 0, "angle_from_the_leaving_atom": 84}, {"atoms": "Si2–Ge3", "group": "GeH₃", "length_ang": 2.397, "bond_order": 0.96, "charge": 0.23, "angle_from_the_leaving_atom": 118}, {"atoms": "Si2–Ge4", "group": "GeH₃", "length_ang": 2.402, "bond_order": 0.95, "charge": 0.25, "angle_from_the_leaving_atom": 119}, {"atoms": "Si2–O6", "group": "O(O)", "length_ang": 1.822, "bond_order": 0.51, "charge": -0.49, "hydrogen_bonds_accepted": 1, "angle_from_the_leaving_atom": 99}]}, {"point": "saddle 2", "what": "Between the two ends of its descents, Ge5–O6 forms, Si2–Ge5 breaks, O6–O7 breaks, H15 moves from O1 to O11 and H28 moves from O13 to O12.", "unstable_mode_per_cm": "348i", "that_mode_mostly_changes": ["O6–O7", "Ge5–O6"], "free_energy_at_25_C_kJ_per_mol": {"ωB97M-V": 82.6, "PBE0-D3(BJ)": 71.3, "r²SCAN-D4": 48.3, "LC-ωPBE-D3(BJ)": 93.6, "ωB97M-V in C-PCM": 83.9}, "energy_without_thermal_terms_by_ωB97M-V_kJ_per_mol": 38.1, "centre": "Si2", "centre's_charge": 0.79, "centre's_neighbours": [{"atoms": "Si2–Ge5", "group": "GeH₃, which leaves", "length_ang": 2.461, "bond_order": 0.81, "charge": 0.2}, {"atoms": "Si2–O1", "group": "OH₂", "length_ang": 1.784, "bond_order": 0.54, "charge": -0.7, "hydrogen_bonds_accepted": 0, "angle_from_the_leaving_atom": 121}, {"atoms": "Si2–Ge3", "group": "GeH₃", "length_ang": 2.405, "bond_order": 0.92, "charge": 0.17, "angle_from_the_leaving_atom": 123}, {"atoms": "Si2–Ge4", "group": "GeH₃", "length_ang": 2.489, "bond_order": 0.81, "charge": 0.07, "angle_from_the_leaving_atom": 92}, {"atoms": "Si2–O6", "group": "O(O)", "length_ang": 1.808, "bond_order": 0.48, "charge": -0.53, "hydrogen_bonds_accepted": 1, "angle_from_the_leaving_atom": 77}], "other_changing_bonds": [{"atoms": "Ge5–O6", "length_ang": 2.713, "bond_order": 0.1}, {"atoms": "O6–O7", "length_ang": 1.581, "bond_order": 0.82}, {"atoms": "O12–H28", "length_ang": 1.124, "bond_order": 0.51}, {"atoms": "O13–H28", "length_ang": 1.313, "bond_order": 0.33}]}, {"point": "the products' complex", "molecules": "Ge₃SiH₁₀O₂ + HSO₄⁻ + H₃O⁺ + 2 H₂O", "free_energy_at_25_C_kJ_per_mol": {"ωB97M-V": -439.5, "PBE0-D3(BJ)": -425.7, "r²SCAN-D4": -426.2, "LC-ωPBE-D3(BJ)": -441.9, "ωB97M-V in C-PCM": -429.7}, "energy_without_thermal_terms_by_ωB97M-V_kJ_per_mol": -506.4, "centre": "Si2", "centre's_charge": 1.1, "centre's_neighbours": [{"atoms": "Si2–Ge5", "group": "GeH₃(O), which leaves", "length_ang": 3.229, "bond_order": 0, "charge": 0.82}, {"atoms": "Si2–O1", "group": "OH", "length_ang": 1.67, "bond_order": 0.73, "charge": -0.86, "hydrogen_bonds_accepted": 1}, {"atoms": "Si2–Ge3", "group": "GeH₃", "length_ang": 2.394, "bond_order": 0.92, "charge": 0.17}, {"atoms": "Si2–Ge4", "group": "GeH₃", "length_ang": 2.396, "bond_order": 0.93, "charge": 0.18}, {"atoms": "Si2–O6", "group": "O(Ge)", "length_ang": 1.659, "bond_order": 0.74, "charge": -0.94, "hydrogen_bonds_accepted": 1}]}], "barrier": {"at_25_C_kJ_per_mol": {"ωB97M-V": 82.6, "PBE0-D3(BJ)": 81.1, "r²SCAN-D4": 78.5, "LC-ωPBE-D3(BJ)": 93.6, "ωB97M-V in C-PCM": 84.9}, "range_over_the_methods_kJ_per_mol": 15.1, "that_range_as_percent_of_ωB97M-V's_barrier": 18, "by_ωB97M-V_it_runs": "from the separate reactants to saddle 2", "its_parts_by_ωB97M-V_kJ_per_mol": {"energy_in_a_vacuum": -1.3, "the_continuum": 39.4, "zero_point_energy": -8.0, "thermal_enthalpy": 1.7, "minus_T_times_entropy": 50.8}, "the_same_rise_by_the_structures'_B3LYP-D4_kJ_per_mol": 73.1}, "rates": [{"celsius": 25, "barrier_by_ωB97M-V_kJ_per_mol": 82.6, "log10_of_the_rate_per_second_with_1_mol_per_L_of_etchant_with_its_parts_together": {"ωB97M-V": -1.7, "PBE0-D3(BJ)": -1.4, "r²SCAN-D4": -1.0, "LC-ωPBE-D3(BJ)": -3.6, "ωB97M-V in C-PCM": -2.1}}, {"celsius": 80, "barrier_by_ωB97M-V_kJ_per_mol": 92.7, "log10_of_the_rate_per_second_with_1_mol_per_L_of_etchant_with_its_parts_together": {"ωB97M-V": -0.9, "PBE0-D3(BJ)": -0.5, "r²SCAN-D4": -0.1, "LC-ωPBE-D3(BJ)": -2.5, "ωB97M-V in C-PCM": -1.1}}, {"celsius": 130, "barrier_by_ωB97M-V_kJ_per_mol": 102.0, "log10_of_the_rate_per_second_with_1_mol_per_L_of_etchant_with_its_parts_together": {"ωB97M-V": -0.3, "PBE0-D3(BJ)": 0.1, "r²SCAN-D4": 0.4, "LC-ωPBE-D3(BJ)": -1.7, "ωB97M-V in C-PCM": -0.4}}], "net_reaction": {"about": "That bond's reaction with the neutral reagent, between separate molecules in the continuum with no explicit water, each at 1 mol/L but for water, which is pure. The path's own products may differ from these, as by taking up water. Against eight measured equilibria, ωB97M-V's net reactions are 28 kJ/mol (109%) too favourable for the four in which HF replaces a borate's OH, and 6 (47%) off on average for the rest.", "smiles": "O=S(=O)(O)OO + O[Si]([GeH3])([GeH3])[GeH3] >> O=S(=O)(O)O + O[Si]([GeH3])([GeH3])[O][GeH3]", "free_energy_at_25_C_kJ_per_mol": {"ωB97M-V": -468.3, "PBE0-D3(BJ)": -445.3, "r²SCAN-D4": -449.5, "LC-ωPBE-D3(BJ)": -464.9, "CCSD(T)": -471.4, "ωB97M-V in C-PCM": -465.0}, "energy_without_thermal_terms_by_ωB97M-V_kJ_per_mol": -472.2}, "other_saddles_or_held_points": {"about": "These are the structures' own B3LYP-D4 energies, with no thermal terms, above the reactants' complex. None is on the paths above.", "list": [{"between": ["the reactants' complex", "a side reaction's product"], "is_a_saddle": true, "energy_kJ_per_mol": 58.0, "changing_bonds_ang": ["O–Si 2.03", "Si–O 2.04", "O–H 1.13", "O–H 1.31"]}, {"between": ["an adduct", "a side reaction's product"], "is_a_saddle": true, "energy_kJ_per_mol": 60.0, "changing_bonds_ang": ["O–Si 2.03", "Si–O 2.03", "O–H 1.12", "O–H 1.32"]}, {"between": ["the reactants' complex", "an adduct"], "is_a_saddle": true, "energy_kJ_per_mol": 67.6, "changing_bonds_ang": ["Si–O 3.40"]}, {"between": ["the reactants' complex", "the products' complex"], "is_a_saddle": true, "energy_kJ_per_mol": 74.5, "changing_bonds_ang": ["Si–Ge 2.50", "Si–O 2.24", "Ge–O 2.68", "O–O 1.69", "O–H 2.01"]}]}, "starts_in_the_search": 7668, "series": ["Si–GeH₃, with OH or GeH₃ on the centre, in which what changes is the number of GeH₃ groups on the centre", "Si(OH)–GeH₃, with SiH₃ or GeH₃ on the centre, in which what changes is the number of GeH₃ groups on the centre", "M(OH) with three M′H₃ groups, one of which leaves, in which what changes is the elements M and M′", "Si(GeH₃)₂(OH)–GeH₃ with each etchant"], "structures_ang": {"the separate cluster": ["O -1.601 1.310 -0.637", "Si -0.357 0.302 -0.127", "Ge -1.096 -1.977 -0.010", "Ge 0.245 1.088 2.049", "Ge 1.526 0.444 -1.608", "H -1.980 1.153 -1.516", "H -2.286 -2.132 0.962", "H -1.546 -2.491 -1.396", "H 0.051 -2.884 0.485", "H -0.954 1.015 3.019", "H 0.738 2.549 1.998", "H 1.381 0.213 2.617", "H 2.654 -0.492 -1.122", "H 1.140 0.020 -3.042", "H 2.087 1.881 -1.673"], "the reactants' complex": ["O 1.118 0.895 0.848", "Si 1.795 0.614 -0.674", "Ge 1.150 2.368 -2.174", "Ge 4.173 0.608 -0.390", "Ge 1.119 -1.523 -1.526", "O -1.912 0.373 -0.669", "O -2.876 1.323 -0.178", "S -2.371 1.936 1.275", "O -2.317 0.794 2.187", "O -3.436 2.873 1.534", "O -1.060 2.524 1.030", "O -0.817 -2.906 1.471", "O -2.980 -1.981 0.063", "O -0.140 -0.700 2.453", "H 0.374 1.545 0.888", "H 1.898 2.190 -3.511", "H -0.364 2.361 -2.459", "H 1.528 3.746 -1.589", "H 4.865 0.301 -1.734", "H 4.679 1.976 0.115", "H 4.605 -0.469 0.630", "H 1.530 -2.659 -0.562", "H -0.400 -1.625 -1.765", "H 1.836 -1.771 -2.872", "H -2.325 -0.498 -0.404", "H -0.985 -0.158 2.431", "H -0.148 -3.245 0.854", "H -1.600 -2.673 0.913", "H -3.748 -1.881 0.650", "H -3.303 -2.501 -0.691", "H 0.485 -0.201 1.828", "H -0.375 -1.635 2.029"], "saddle 1": ["O -1.110 1.946 -1.474", "Si -0.489 0.689 0.061", "Ge 1.808 1.278 -0.304", "Ge -1.548 -1.132 -1.100", "Ge -1.813 1.984 1.582", "O -0.033 -0.646 1.382", "O 0.697 -0.100 2.515", "S 0.214 -0.877 3.922", "O -1.215 -0.677 4.025", "O 1.028 -0.138 4.863", "O 0.603 -2.269 3.729", "O -0.053 1.309 -3.763", "O 1.252 -2.666 1.073", "O 1.492 -0.919 -3.351", "H -0.951 2.894 -1.329", "H 2.377 2.054 0.903", "H 1.985 2.154 -1.559", "H 2.655 -0.002 -0.478", "H -0.551 -2.289 -1.327", "H -2.713 -1.674 -0.246", "H -2.100 -0.686 -2.465", "H -3.044 1.171 2.030", "H -2.308 3.272 0.891", "H -1.020 2.392 2.838", "H 0.779 -3.318 0.523", "H 2.198 -0.727 -2.714", "H 0.494 0.495 -3.622", "H -0.730 1.053 -4.408", "H 0.633 -1.691 1.111", "H 1.204 -2.979 2.005", "H 0.975 -1.624 -2.929", "H -0.715 1.724 -2.384"], "intermediate 1": ["O -1.204 2.017 -1.512", "Si -0.446 0.609 0.159", "Ge 1.774 1.357 -0.353", "Ge -1.524 -1.116 -1.118", "Ge -1.789 1.988 1.587", "O 0.020 -0.690 1.349", "O 0.763 -0.153 2.489", "S 0.248 -0.888 3.895", "O -1.185 -0.722 3.955", "O 1.027 -0.130 4.847", "O 0.668 -2.288 3.756", "O -0.058 1.355 -3.838", "O 1.216 -2.897 1.299", "O 1.510 -0.875 -3.394", "H -0.992 2.949 -1.350", "H 2.366 2.143 0.837", "H 1.838 2.260 -1.598", "H 2.682 0.128 -0.594", "H -0.541 -2.281 -1.371", "H -2.712 -1.673 -0.306", "H -2.044 -0.610 -2.473", "H -3.124 1.281 1.903", "H -2.106 3.337 0.911", "H -1.076 2.283 2.921", "H 0.700 -3.633 0.917", "H 2.189 -0.672 -2.731", "H 0.488 0.546 -3.684", "H -0.719 1.090 -4.496", "H 0.733 -2.008 1.074", "H 1.099 -2.916 2.304", "H 0.990 -1.589 -2.990", "H -0.791 1.797 -2.396"], "saddle 2": ["O 0.903 0.838 1.379", "Si 0.968 0.129 -0.256", "Ge 0.553 1.683 -2.044", "Ge 3.451 0.300 -0.280", "Ge 1.045 -2.308 -0.594", "O -0.759 -0.361 -0.033", "O -1.789 0.808 0.238", "S -2.456 0.607 1.688", "O -3.132 -0.691 1.686", "O -3.346 1.746 1.762", "O -1.349 0.637 2.650", "O -4.175 -1.763 -0.476", "O -2.352 -1.263 -2.011", "O 2.715 1.994 2.719", "H 0.067 0.784 1.940", "H -0.826 1.505 -2.721", "H 0.628 3.138 -1.523", "H 1.635 1.551 -3.141", "H 4.013 -0.261 -1.614", "H 3.975 1.762 -0.197", "H 4.195 -0.471 0.846", "H 2.012 -2.550 -1.776", "H 1.705 -2.893 0.676", "H -0.246 -3.106 -0.869", "H -1.660 -0.932 -1.378", "H 3.378 1.358 3.035", "H 1.671 1.303 1.891", "H -3.366 -1.555 -1.229", "H -3.842 -1.377 0.393", "H -2.577 -0.508 -2.579", "H 3.216 2.621 2.170", "H -4.256 -2.726 -0.354"], "the products' complex": ["O 0.586 1.289 0.159", "Si 0.613 0.602 -1.363", "Ge -0.174 2.196 -2.966", "Ge 2.872 -0.130 -1.675", "Ge -0.379 -2.434 -1.843", "O -0.469 -0.656 -1.356", "O -2.830 -0.056 -0.367", "S -2.696 0.068 1.211", "O -2.110 -1.185 1.687", "O -4.050 0.301 1.664", "O -1.799 1.217 1.452", "O 1.583 0.210 2.317", "O 0.487 -2.041 1.950", "O -0.243 1.271 3.765", "H -0.301 1.403 0.589", "H 0.732 3.444 -3.011", "H -0.204 1.574 -4.378", "H -1.606 2.651 -2.611", "H 3.004 -0.959 -2.967", "H 3.801 1.096 -1.785", "H 3.335 -0.994 -0.484", "H -0.246 -2.444 -3.370", "H 0.857 -2.996 -1.129", "H -1.704 -3.000 -1.331", "H -1.945 -0.301 -0.784", "H 0.939 0.656 2.985", "H 1.363 0.667 1.444", "H 1.207 -0.752 2.185", "H 0.796 -2.462 1.132", "H -0.445 -1.766 1.776", "H -0.076 2.177 4.071", "H -0.899 1.354 3.036"]}, "run_times": ["search by a learned potential (OrbMol-v2) plus a model of solvation (32 atoms): 1,065 s on 32 vCPUs (AMD EPYC).", "convergence of saddles, with the descents to their ends, by B3LYP-D4 in C-PCM water, in PySCF, 9 runs (32 atoms): 338 to 8,520 s each on 16 vCPUs (AMD EPYC).", "relaxation of the lowest candidates by B3LYP-D4 in C-PCM water, in PySCF, 6 runs (32 atoms): 88 to 2,328 s each on 16 vCPUs (AMD EPYC).", "vibrations by B3LYP-D4 in C-PCM water, in PySCF, 5 runs (32 atoms): 1,656 to 4,062 s each on 32 vCPUs (AMD EPYC).", "def2-TZVPD single points in PySCF, in four functionals in SMD water, and in ωB97M-V also in C-PCM and a vacuum, 8 runs (32 atoms): 1,218 to 2,137 s each on 8 vCPUs (AMD EPYC, Intel Xeon).", "search by a learned potential (OrbMol-v2) plus a model of solvation, 3 runs (15 to 17 atoms): 23 to 750 s each on 16 vCPUs (AMD EPYC).", "relaxation of the lowest candidates by B3LYP-D4 in C-PCM water, in PySCF, 3 runs (15 to 17 atoms): 36 to 422 s each on 8 vCPUs (AMD EPYC).", "vibrations by B3LYP-D4 in C-PCM water, in PySCF, 3 runs (15 to 17 atoms): 199 to 282 s each on 16 vCPUs (AMD EPYC, Intel Xeon).", "search by a learned potential (OrbMol-v2) plus a model of solvation, 2 runs (7 to 8 atoms): 141 to 193 s each on 4 vCPUs (AMD EPYC).", "relaxation of the lowest candidates by B3LYP-D4 in C-PCM water, in PySCF, 2 runs (7 to 8 atoms): 51 to 68 s each on 4 vCPUs (AMD EPYC).", "vibrations by B3LYP-D4 in C-PCM water, in PySCF, 2 runs (7 to 8 atoms): 86 to 151 s each on 4 vCPUs (AMD EPYC).", "def2-TZVPD single points in PySCF, in four functionals in SMD water, and in ωB97M-V also in C-PCM and a vacuum, 5 runs (7 to 17 atoms): 83 to 400 s each on 4 vCPUs (AMD EPYC)."]}